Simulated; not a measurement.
{"material": "amorphous Si₇₀P₃₀ oxide", "nominal_atomic_percent": {"O": 68.25, "P": 9.52, "Si": 22.22}, "how_its_cells_were_made": "The learned potential PET-MAD-S 1.6 cooled 6 melts of about 104 atoms (starting temperature 3900 to 4500 K) at 85 to 99 K/ps, with its pressure corrected to DFT's, to 45% of their starting temperature, and then to 300 K in a few ps. VASP, in r²SCAN+rVV10 without spin, then relaxed each glass's atoms and volume at 0 K. Springs kept the hot anions from pairing. So fast a quench leaves more disorder than a real glass has, and the composition may really crystallise or unmix.", "cell": "Number 6 of 6. One cell's values scatter about the glass's.", "atoms_in_the_cell": {"O": 71, "P": 10, "Si": 23}, "structure": {"method": "A learned potential's quench, last relaxed in r²SCAN+rVV10 by our DFT code.", "cubic_cell_side_angstrom": 11.272, "positions_angstrom": {"O": [[2.59, 0.79, 10.31], [9.96, 1.12, 4.7], [1.57, 9.75, 10.27], [3.33, 7.17, 4.58], [5.1, 0.82, 9.89], [2.17, 7.17, 9.17], [8.97, 7.61, 10.11], [3.77, 2.73, 8.75], [9.33, 7.31, 7.64], [6.23, 11.07, 7.19], [11.1, 8.3, 9.18], [7.49, 1.25, 5.45], [6.93, 1.26, 0.45], [10.98, 10.58, 6.59], [6.68, 9.15, 9.43], [0.87, 5.28, 4.23], [9.6, 4.47, 7.79], [1.72, 9.06, 3.6], [5.39, 6.19, 3.45], [1.68, 10.71, 1.42], [4.74, 8.98, 7.84], [2.76, 5.66, 11.09], [7.55, 5.46, 6.37], [9.86, 5.15, 3.08], [8.8, 0.37, 7.6], [0.39, 5.33, 1.22], [8.39, 2.47, 3.19], [10.61, 1.86, 7.04], [10.62, 5.9, 9.41], [6.26, 7.07, 8.08], [9.18, 0.83, 1.44], [6.73, 7.84, 5.57], [7.24, 8.06, 0.59], [9.97, 5.85, 5.44], [2.64, 7.19, 2.04], [10.85, 7.35, 3.65], [2.81, 2.48, 3.17], [10.87, 3.06, 9.56], [3.61, 4.65, 4.42], [1.04, 7.46, 0.22], [4.88, 3.3, 2.69], [3.71, 0.12, 7.91], [8.94, 5.8, 0.71], [9.72, 3.45, 1.05], [4.97, 5.99, 6.0], [1.17, 0.28, 3.87], [4.36, 1.18, 1.19], [10.85, 0.34, 8.91], [4.31, 10.18, 5.59], [9.01, 1.42, 10.34], [1.39, 4.74, 9.26], [8.22, 9.96, 5.82], [8.17, 10.43, 11.13], [9.72, 8.14, 1.36], [1.77, 1.7, 7.56], [4.68, 0.58, 3.66], [10.72, 9.91, 2.84], [0.6, 3.96, 7.17], [6.44, 9.95, 3.99], [11.1, 2.22, 2.77], [5.06, 3.8, 10.63], [5.86, 4.04, 8.14], [8.54, 8.49, 3.66], [4.76, 7.72, 10.07], [4.16, 9.22, 3.09], [3.79, 5.25, 8.85], [5.67, 10.27, 0.43], [0.22, 0.87, 11.19], [0.93, 2.46, 5.26], [8.94, 3.48, 5.5], [2.73, 4.74, 2.02]], "P": [[5.53, 8.16, 8.91], [10.37, 0.32, 7.43], [2.53, 5.69, 9.58], [4.83, 3.89, 9.17], [9.97, 7.24, 8.95], [8.31, 0.65, 0.19], [4.43, 6.06, 4.54], [3.45, 3.94, 3.02], [10.81, 5.85, 4.14], [0.8, 2.48, 6.81]], "Si": [[6.43, 6.56, 6.53], [8.66, 2.11, 4.76], [10.64, 1.55, 9.99], [2.98, 8.13, 3.28], [1.53, 11.14, 11.11], [4.73, 10.46, 7.13], [7.49, 8.99, 4.76], [3.66, 1.17, 9.13], [9.95, 8.49, 2.91], [1.19, 8.19, 10.08], [5.43, 0.59, 0.15], [4.24, 1.75, 2.68], [7.65, 0.02, 6.49], [9.61, 2.29, 2.15], [4.87, 10.29, 4.08], [0.19, 1.49, 4.18], [1.81, 6.19, 1.06], [8.7, 7.35, 0.41], [1.02, 10.3, 2.87], [6.83, 9.38, 11.04], [10.12, 4.98, 1.46], [11.06, 4.43, 8.63], [9.02, 4.84, 6.36]]}}, "density": {"method": "The volume that VASP's r²SCAN+rVV10 gave after the learned potential's quench.", "known_error": "It was 4% from the measured density (root mean square) in 45 oxide glasses and dense films.", "g_per_cm3": 2.42}, "thermal_conductivity": {"method": "Calculated by the harmonic theory of Allen and Feldman, in r²SCAN+rVV10 without spin, by our plane-wave PAW DFT code. That relaxed the cell's atoms again at its volume, to 0.003 eV/Å, and found its force constants by perturbation theory, at 500 eV and Γ. They were interpolated to 4×4×4 wavevectors, with the long-ranged forces of the Born charges. A mode's diffusivity sums its couplings to the others by the heat flux, and we gave that sum's delta function a Gaussian's standard deviation of 1.5 meV, which is four spacings of the lower half of the modes. The modes have Bose–Einstein statistics, and the structure is frozen at every temperature. Anharmonicity, the long free paths of sound waves, any electrons' heat and a film's interfaces are left out.", "known_error": "It usually reads low, and it failed its check on films. For about 55 bulk oxide glasses at room temperature, it gave a median 0.8 of the measured value, and 0.65 to 1.1 for eight in ten. About a quarter of those were measured as diffusivities, which we multiplied by our own heat capacities. For 19 oxide and nitride films the median was 0.8 too, but that range was 0.5 to 1.6, and it predicted the changes between one laboratory's films no better than assuming none. In–Zn and In–Ga–Zn oxides read 0.45 to 0.75, and no oxide of Hf or Zr could be checked. Other temperatures are nearly unchecked, and the cold values can be much lower still, as Si₃N₄'s was at 100 K.", "cautions": ["Some of these results are doubtful; see the notes after them."], "at_300_k_w_per_m_k": 0.846, "along_x_y_and_z_at_300_k_w_per_m_k": [0.695, 1.02, 0.825], "by_temperature_w_per_m_k": {"100 K": 0.433, "150 K": 0.591, "200 K": 0.703, "250 K": 0.784, "300 K": 0.846, "400 K": 0.933, "500 K": 0.988, "600 K": 1.02}, "notes_on_the_results": {"cautions": ["In this cell, some interpolated modes away from Γ are imaginary, and are left out."]}}, "dielectric_response": {"method": "Perturbation theory in r²SCAN+rVV10 by our DFT code, on a shifted 2×2×2 mesh, with the ions' part from the harmonic modes at Γ. One soft mode can dominate that part in a cell.", "known_error": "These weren't themselves checked against measurements. In 356 oxide cells both constants were a median 2% above those of a method in VASP, whose static constant erred by about 25% against measured oxides. That one was 1.6 to 1.8 times too high for five of nine films with much La or Zr, and only 0.4 to 0.6 of the four highest measured constants, those of Nb₂O₅, SrTa₂O₆, LaLuO₃ and a bismuth borate.", "electronic_dielectric_constant": 2.27, "static_dielectric_constant": 4.71, "mean_born_charges_e": {"O": -1.56, "P": 3.35, "Si": 3.36}}, "run_times": ["r²SCAN+rVV10 relaxation, perturbation theory with a field and Allen–Feldman sums in our DFT code (104 atoms): 417 s on 16 vCPUs (AMD EPYC)."]}